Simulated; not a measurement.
{"formula": "K3Tl4InBr8", "space_group": "R-3m", "property": "effective masses", "method": {"name": "r²SCAN+rVV10 without spin–orbit coupling or phonons, as the bare bands' conductivity masses, averaged over each edge's carriers at 300 K", "program": "The DFT code and BoltzTraP2 26.3.1", "known_error": "Without spin–orbit coupling, masses in compounds of Tl, Pb, Bi, Po or At can be far off, and in our tests on two lead chalcogenides were about four times the measured ones or more."}, "notes": ["A carrier's mass is the harmonic mean over directions.", "The distance to the next band is the least at one k-point, among the states within 0.1 eV of the edge.", "Spin–orbit coupling on its heavy atoms can change the masses markedly.", "The calculated cell is nearly 4 copies of a smaller one. That folds the bands, so the next band can be the same one, brought from another wavevector.", "The remaining notes are on the crystal's structure and ground state.", "Without spin–orbit coupling, the gap in r²SCAN+rVV10 of a halide of Tl or Pb is typically about 10% too narrow.", "With spin–orbit coupling a gap in r²SCAN+rVV10 is usually too narrow, so it needn't be nearer the real one than the gap without."], "values": {"electron_mass_mₑ": 0.52, "electron_masses_by_direction_mₑ": {"in the ab plane": 0.51, "along c": 0.53}, "electron_density_of_states_mass_mₑ": 0.93, "effective_density_of_conduction_states_at_300_K_per_cm3": 2.2e+19, "distance_to_the_next_conduction_band_eV": 0.0, "hole_mass_mₑ": 0.37, "hole_masses_by_direction_mₑ": {"in the ab plane": 0.38, "along c": 0.36}, "hole_density_of_states_mass_mₑ": 0.35, "effective_density_of_valence_states_at_300_K_per_cm3": 5.3e+18, "distance_to_the_next_valence_band_eV": 1.69}, "structure": {"cell": {"a": 9.278, "c": 22.906}, "sites": [["K", "9d", 0.5, 0, 0.5], ["Tl", "3a", 0, 0, 0], ["Tl", "9e", 0.5, 0, 0], ["In", "3b", 0, 0, 0.5], ["Br", "6c", 0, 0, 0.2478], ["Br", "18h", 0.1655, 0.8345, 0.0853]], "relaxed_in": "r²SCAN+rVV10", "starting_structure": "a calculated one from the Alexandria database"}, "ground_state": {"method": "r²SCAN+rVV10", "program": "dft", "energy_above_hull_meV_per_atom": 28, "magnetic_order": "none"}, "notes_on_the_results": {"notes": ["Two bands meet at the conduction bottom, to within 5 meV."]}, "run_times": {"this_property": ["r²SCAN+rVV10 single point with band energies, 6 runs (16 atoms, 16 k-points): from 7 s (bands at 16 k-points) to 22 s (bands at 320 k-points) on 16 vCPUs, summing to 95 s.", "BoltzTraP2, band interpolation and Boltzmann transport (16 atoms, 5 bands, 460 irreducible k-points): 7 s on 4 vCPUs (Intel Xeon).", "Together these used 26 vCPU-minutes."]}}